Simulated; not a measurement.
{"formula": "SrPt2Sn4", "space_group": "Pnma", "property": "orbital make-up of the electronic states", "method": {"name": "r²SCAN, with Löwdin's projections of the states", "program": "our DFT code", "known_error": "In our tests on 61 crystals, our DFT code and VASP agreed within 0.05 eV on a centre and 1 point on a share nine times in ten, but another choice of orbitals often changes a share by 10 to 60% of itself, and typically moves a centre by 0.1 eV, or by 0.3 for an early metal's d and 0.7 for a metal's p."}, "notes": ["Our DFT code projects the states on free atoms' orbitals, made orthogonal by Löwdin's method, and our own script averages over energy, so counts and shares are approximate.", "A shell's centre is the mean energy of the middle 80% of its filled states, over all its element's atoms, and its marks are the means around their 10% and 90% points. Its count includes its share of the bonds, so a formally empty shell has one too.", "Energies are from the Fermi level, and states are counted down to −12 eV, or −17 for Sn 5s and Sn 5p. A shell may have gaps between its marks, so its centre is a mean and needn't be a level. Weight in a distant band can pull a mark far out, and the centre too.", "Densities of states are of both spins, and are converged to about 5%, except beside narrow peaks and in dips. Those at the Fermi level are averaged over about 0.1 eV, so beside a steep edge they take in its tail.", "The rest of the states lies in shells that aren't named, such as most elements' outer s, or in no orbital, as between the atoms. Most metals' empty p shells aren't projected on, so their neighbours' counts and shares take in part of that weight.", "The empty d shell of Sr is projected on for the shares, and not for the counts.", "The d shell of Sr is wide enough to take in part of the neighbours' states, so its weight at the Fermi level can be too high.", "These states are calculated without spin–orbit coupling, which would split Pt 5d and Sn 5p."], "structure": {"cell": {"a": 18.825, "b": 4.575, "c": 7.451}, "sites": [["Sr", "4c", 0.1432, 0.25, 0.0176], ["Pt", "4c", 0.2122, 0.25, 0.5338], ["Pt", "4c", 0.4671, 0.25, 0.7477], ["Sn", "4c", 0.0656, 0.25, 0.4775], ["Sn", "4c", 0.3057, 0.25, 0.235], ["Sn", "4c", 0.3185, 0.25, 0.821], ["Sn", "4c", 0.4669, 0.25, 0.3677]], "relaxed_in": "r²SCAN", "starting_structure": "a calculated one from the Alexandria database"}, "values": {"filled_shells": {"Pt 5d": {"electrons_per_atom": 9.1, "centre_eV": -3.9, "lower_mark_eV": -5.5, "upper_mark_eV": -2.3}, "Sn 5s": {"electrons_per_atom": 1.6, "centre_eV": -7.57, "lower_mark_eV": -10.2, "upper_mark_eV": -2.0}, "Sn 5p": {"electrons_per_atom": 2.7, "centre_eV": -3.62, "lower_mark_eV": -7.6, "upper_mark_eV": -0.9}}, "states_at_the_fermi_level_per_eV_per_atom": 0.46, "mean_states_per_eV_per_atom_in_ranges_from_the_fermi_level": {"−1.5 to 0 eV": 0.33, "−0.3 to 0 eV": 0.31, "0 to 0.3 eV": 0.36, "0 to 1.5 eV": 0.37}, "shares_at_the_fermi_level_percent": {"Sn 5p": 43, "Sn 5s": 22, "Pt 5d": 21, "Sr 4d": 8, "the rest": 7}, "states_at_the_fermi_level_per_eV_per_atom_of_its_element": {"Sr 4d": 0.24, "Pt 5d": 0.34, "Sn 5s": 0.17, "Sn 5p": 0.34}}, "ground_state": {"method": "r²SCAN", "program": "our DFT code", "energy_above_hull_meV_per_atom": 24, "magnetic_order": "none"}, "notes_on_the_results": {"notes": ["Within 1.5 eV of the Fermi level the density of states, per eV and atom and averaged over about 0.1 eV, is highest (0.51) at the lower end of that range. Within 1.5 eV of the Fermi level it is lowest (0.23) at −0.30 eV."]}, "run_times": {"this_property": ["Our DFT code, r²SCAN single point with density of states, 2 runs (28 atoms, 120 k-points, 504-point k-mesh for the density of states): 4.2 to 5.6 min each on 16 vCPUs (Intel Xeon).", "Of these, the runs added for the analysis of the shells (methods run: r²SCAN) used 67 vCPU-minutes.", "Of these, the runs added for the analysis of the Fermi level (methods run: r²SCAN) used 90 vCPU-minutes.", "A calculation may also rest on runs that weren't added for it."]}}